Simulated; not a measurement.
{"formula": "Li2OsBr6", "space_group": "P-31m", "property": "one free layer's structure and bands, and the energy to peel it off the crystal", "method": {"name": "r²SCAN+rVV10, with HSE06 for the gap that is marked so", "program": "dft", "known_error": "Layers with moments or a Hubbard U are all but untested against measurement, and in our tests of r²SCAN+rVV10 on others its exfoliation energies lay within the wide scatter of measurements for three crystals and 35% under the one measurement for a fourth, the gaps of 11 monolayers were on average a fifth narrower than tunnelling spectra give on a substrate (which itself narrows them), and the ionisation energies of three dichalcogenides were within 0.15 eV of the usual values on a substrate, so that with the narrow gaps their affinities came out 0.4 to 0.6 eV too large, while wide-gap BN's ionisation energy was 1.5 eV too small. Those tests were all without HSE06."}, "notes": ["The gap is called direct or indirect in the zone of the layer's magnetic cell.", "The layer's other figures leave out spin–orbit coupling.", "The free layer keeps the order of spins that it has within the crystal, and no other was tried.", "The crystal's spins or orbitals distort it. The bulk structure given here averages that out, but the layer keeps it, and its strain and contacts are counted from the distorted crystal.", "The shortest contact between the crystal's layers is Br–Br.", "The layer was relaxed with about 14 Å of vacuum between its images, keeping its symmetry, and wasn't tested for distortions or unstable vibrations. Its cell is converged to about 0.3% by its stress, with any steps made between relaxations in fixed cells.", "The space group and the ground state are the bulk crystal's, as are the sizes of the errors in the later notes, though their warnings about the method hold for the layer too.", "The remaining notes are on the crystal's structure and ground state.", "Without a U, the gap in r²SCAN+rVV10 of a compound with moments on an open d shell can be several times too narrow.", "The magnetic orders were compared without spin–orbit coupling, which is strong on Os, and can change which is lowest.", "r²SCAN+rVV10 can choose the wrong magnetic order, or give one to a crystal that really has none."], "caution": "Some of these results are doubtful; see the notes after them.", "values": {"exfoliation_energy_meV_per_Å2": 12.5, "exfoliation_energy_meV_per_atom": 51, "exfoliation_energy_from_a_better_stacking_meV_per_Å2": 13.7, "layer_band_gap_eV": 0.42, "layer_gap_is_direct": true, "layer_valence_top_at": "S", "layer_conduction_bottom_at": "S", "layer_band_gap_hse06_eV": 1.47, "layer_band_gap_with_spin_orbit_eV": 0.46, "layer_ionisation_energy_eV": 6.22, "layer_electron_affinity_eV": 5.8, "layer_magnetic_order": "antiferromagnetic", "layer_thickness_between_outermost_nuclei_Å": 2.93, "layer_strain_when_freed_percent": 0.3, "layer_spacing_in_the_crystal_Å": 6.15, "shortest_contact_between_layers_Å": 3.82}, "structure": {"free_layer": {"layer_group_in_its_standard_setting": "c2/m11", "cell": {"a": 6.54, "b": 11.312, "gamma": 90.0}, "columns": ["element", "x", "y", "height_Å", "moment_within_its_sphere_μB"], "atoms": [["Li", 0.0, 0.1671, 0.0, -0.01], ["Li", 0.0, 0.8329, 0.0, -0.01], ["Li", 0.5, 0.3329, 0.0, 0.01], ["Li", 0.5, 0.667, 0.0, 0.01], ["Os", 0.0, 0.5, 0.0, 1.28], ["Os", 0.5, 0.0, 0.0, -1.28], ["Br", 0.3078, 0.5, -1.465, 0.05], ["Br", 0.8078, 0.0, -1.465, -0.05], ["Br", 0.3434, 0.156, -1.449, -0.03], ["Br", 0.3434, 0.844, -1.449, -0.03], ["Br", 0.8434, 0.344, -1.449, 0.03], ["Br", 0.8434, 0.656, -1.449, 0.03], ["Br", 0.1566, 0.344, 1.449, 0.03], ["Br", 0.1566, 0.656, 1.449, 0.03], ["Br", 0.6566, 0.156, 1.449, -0.03], ["Br", 0.6566, 0.844, 1.449, -0.03], ["Br", 0.1922, 0.0, 1.465, -0.05], ["Br", 0.6922, 0.5, 1.465, 0.05]], "relaxed_in": "r²SCAN+rVV10"}, "bulk_crystal": {"cell": {"a": 6.517, "c": 6.153}, "sites": [["Li", "2c", "1/3", "2/3", 0], ["Os", "1a", 0, 0, 0], ["Br", "6k", 0.312, 0, 0.2359]], "relaxed_in": "r²SCAN+rVV10", "starting_structure": "a calculated one, made by putting other elements into a structure from the Materials Project or the Crystallography Open Database and relaxing it with the learned potential PET-OMat"}}, "ground_state": {"method": "r²SCAN+rVV10", "program": "dft", "energy_above_hull_meV_per_atom": 3, "magnetic_order": "antiferromagnetic"}, "notes_on_the_results": {"notes": ["By an estimate from runs of rigid layers, the crystal would gain 1.2 meV/Å² by sliding its layers to another stacking.", "Where the edges lie is less sure than the gap, since other valleys may come close.", "In HSE06, by the DFT code, at the same positions and without spin–orbit coupling, the layer's gap is 1.47 eV. The crystal's gap in HSE06 is 1.39 eV.", "In the DFT code's r²SCAN+rVV10, the layer's gap is 0.46 eV with spin–orbit coupling and 0.42 eV without. The run with the coupling was started with the spins along the layer's normal.", "The cell given is the layer's magnetic one, with 2 times the area of its chemical cell.", "The remaining notes are on the crystal's structure and ground state.", "In its magnetic order, a distortion strains the crystal by up to 0.5% and shifts atoms by up to 0.01 Å, which is averaged out in the structure that is given.", "By the formula's charges, its Os has four 5d electrons, and in an octahedron spin–orbit coupling usually leaves such an ion with no moment (J = 0). So the real crystal may well have no moments on Os, and no order of them. In our tests K₂OsBr₆ and Ba₂YIrO₆ kept their moments even with the coupling, though both are really non-magnetic (Warzanowski et al., doi:10.1103/PhysRevB.108.125120, 2023; and Hammerath et al., arXiv:1707.06027, 2017)."]}, "run_times": {"this_property": ["r²SCAN+rVV10 single point, 12 runs (18 atoms, spin-polarised): from 10 s (90 k-points) to 26 s (15 k-points, cell with vacuum) on 16 vCPUs, summing to 3.4 min.", "r²SCAN+rVV10 relaxation in a fixed cell, 4 runs (18 atoms, 15 k-points, spin-polarised, cell with vacuum): from 12 s (4 steps) to 36 s (6 steps) on 16 vCPUs, summing to 91 s.", "r²SCAN+rVV10 single point with band energies, 5 runs (18 atoms, spin-polarised, cell with vacuum): from 21 s (12 k-points, bands at 10 k-points) to 62 s (15 k-points, bands at 19 k-points) on 16 vCPUs, summing to 3.0 min.", "HSE06 single point with band energies (18 atoms, 4 k-points, bands at 3 k-points, spin-polarised, cell with vacuum): 68 s on 32 vCPUs (Intel Xeon).", "HSE06 single point with band energies (18 atoms, 18 k-points, bands at 3 k-points, spin-polarised): 59 s on 16 vCPUs (Intel Xeon).", "r²SCAN+rVV10+SOC single point with band energies (18 atoms, 12 k-points, bands at 10 k-points, cell with vacuum): 49 s on 16 vCPUs (AMD EPYC).", "Together these used 3.2 vCPU-hours."]}}